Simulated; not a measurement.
{"formula": "BOS", "space_group": "P1", "property": "Bader charges", "method": {"name": "r²SCAN+rVV10, with Bader's analysis of the density", "program": "our DFT code", "known_error": "In our tests on over 100 crystals, our DFT code's and VASP's mean charges of an element differed by 0.01 e in the median, and by about 0.3 e at most, in perchlorates, where our DFT code's match a calculation with all the electrons."}, "notes": ["A Bader charge is not an oxidation state: in a salt it's usually smaller, and in an alloy it also counts how the atoms share the space.", "Our own script averages the atoms' charges, and gives any maximum of the density on a bond between two like atoms of a non-metal or metalloid to those atoms.", "The remaining notes are on the crystal's structure and ground state.", "The gap in r²SCAN+rVV10 is typically 20 to 30% too narrow, by our tests."], "structure": {"cell": {"a": 4.812, "b": 4.706, "c": 5.121, "alpha": 68.97, "beta": 62.82, "gamma": 60.17}, "sites": [["B", "1a", 0, 0, 0], ["B", "1a", 0.4786, 0.0149, 0.0119], ["O", "1a", 0.2384, 0.8828, 0.1325], ["O", "1a", 0.7378, 0.8992, 0.1175], ["S", "1a", 0.0418, 0.3158, 0.6628], ["S", "1a", 0.4351, 0.3567, 0.6954]], "relaxed_in": "r²SCAN+rVV10", "starting_structure": "a calculated one from the Alexandria database"}, "values": {"mean_charges_e": {"B": 2.23, "O": -1.63, "S": -0.6}, "mean_basin_volumes_Å3": {"B": 2.4, "O": 16.3, "S": 25.4}}, "ground_state": {"method": "r²SCAN+rVV10", "program": "our DFT code", "energy_above_hull_meV_per_atom": 86, "magnetic_order": "none"}, "run_times": {"this_property": ["Our DFT code, r²SCAN+rVV10 single point with Bader charges (6 atoms, 448 k-points): 8 s on 16 vCPUs (AMD EPYC)."]}}